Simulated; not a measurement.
{"formula": "La2AlSn2", "space_group": "C2/m", "property": "Bader charges", "method": {"name": "r²SCAN, with Bader's analysis of the density", "program": "our DFT code", "known_error": "In our tests on over 100 crystals, our DFT code's and VASP's mean charges of an element differed by 0.01 e in the median, and by about 0.3 e at most, in perchlorates, where our DFT code's match a calculation with all the electrons."}, "notes": ["Sites are numbered by element in the order of the structure's list, and are given only where an element's atoms differ by 0.05 e or more.", "A Bader charge is not an oxidation state: in a salt it's usually smaller, and in an alloy it also counts how the atoms share the space.", "Our own script averages the atoms' charges, and gives any maximum of the density on a bond between two like atoms of a non-metal or metalloid to those atoms.", "Electrons between the atoms, as in an electride, count as an atom's unless the density has a maximum there.", "The values leave out spin–orbit coupling."], "values": {"mean_charges_e": {"La": 1.35, "Al": 0.44, "Sn": -1.57}, "charges_of_unlike_sites_e": {"La1": 1.3, "La2": 1.4, "Sn1": -1.48, "Sn2": -1.66}, "mean_basin_volumes_Å3": {"La": 25.9, "Al": 19.0, "Sn": 38.3}}, "structure": {"cell": {"a": 12.029, "b": 4.572, "c": 11.809, "beta": 114.9}, "sites": [["La", "4i", 0.0929, 0, 0.4073], ["La", "4i", 0.3008, 0, 0.8497], ["Al", "4i", 0.4555, 0, 0.2079], ["Sn", "4i", 0.0621, 0, 0.9203], ["Sn", "4i", 0.3497, 0, 0.3675]], "relaxed_in": "r²SCAN", "starting_structure": "a calculated one from the Alexandria database"}, "ground_state": {"method": "r²SCAN", "program": "our DFT code", "energy_above_hull_meV_per_atom": 26, "magnetic_order": "none"}, "run_times": {"this_property": ["Our DFT code, r²SCAN single point with Bader charges (10 atoms, 384 k-points): 22 s on 16 vCPUs (AMD EPYC)."]}}